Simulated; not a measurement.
{"formula": "Mn3Fe", "space_group": "Cmmm", "property": "relaxed structure and formation energy", "method": {"name": "r²SCAN", "program": "dft", "known_error": "On magnetic metals in our tests, it missed measured formation enthalpies by 0.08 eV per atom and volumes by 2% on average. Its competing phases and elements may have used any of our builds. Put on one zero, their energies agreed within 0.13 meV per atom in nine of ten, but about one magnetic run in fifty ended in another state."}, "notes": ["A learned potential took the relaxation's first steps, and DFT finished it. No distortion of lower symmetry was looked for, except any that an order of spins or orbitals brings, so the crystal may be unstable against one.", "The hull is built from a list of measured and predicted phases of these elements, in the same method. Most of those were relaxed by a learned potential and then loosely by DFT, which in a few left the potential's cell as it was.", "In our tests the cohesive energies of 22 transition metals missed by 0.4 eV per atom on average, and a compound carries its elements' errors in proportion.", "The states at the Fermi level are averaged over about 0.1 eV.", "A label such as Mn1 counts that element's sites, in the structure's order.", "The formation energy is relative to antiferromagnetic δ-Mn (lower in r²SCAN than its usual form) and ferromagnetic bcc Fe.", "r²SCAN puts the magnetic metals Cr, Fe and Co too low in energy beside many of their compounds, so one that has been made can seem unstable, most of all where that element is among its competing phases. In our tests, the formation energies of CoSb, Co₂P, Zr₂Co, HfCo₂, FeGe, FeSi and Cr₃Si lay about 0.1 to 0.2 eV per atom above measured ones, but those of Pt's alloys with Cr or Fe (CrPt₃, FePt, FePt₃ and Fe₃Pt) lay about as far below.", "r²SCAN can give a metal moments that are too large, or that the real one lacks, and can choose the wrong order.", "r²SCAN's large moments on Mn made several metals' volumes over 5% too large in our tests."], "caution": "Some of these results are doubtful; see the notes after them.", "structure": {"cell": {"a": 5.342, "b": 7.576, "c": 2.67}, "sites": [["Mn", "2a", 0, 0, 0], ["Mn", "4f", 0.25, 0.25, 0.5], ["Fe", "2b", 0.5, 0, 0]], "relaxed_in": "r²SCAN", "before_relaxation": {"source": "a calculated one from the Alexandria database", "space_group": "Cmmm", "cell": {"a": 5.045, "b": 7.014, "c": 2.526}, "sites": [["Mn", "2a", 0, 0, 0], ["Mn", "4f", 0.25, 0.25, 0.5], ["Fe", "2b", 0.5, 0, 0]]}}, "values": {"formation_energy_eV_per_atom": 0.093, "energy_above_hull_meV_per_atom": 93, "cohesive_energy_eV_per_atom": 3.5, "band_gap_eV": 0.0, "states_at_fermi_level_per_eV_per_atom": 0.63, "unenhanced_sommerfeld_coefficient_mJ_per_K2_per_mol_of_atoms": 1.49, "density_g_per_cm3": 6.78, "volume_Å3_per_atom": 13.5, "magnetic_order": "antiferromagnetic", "kind_of_order_is_decided_in_this_method": true, "net_moment_μB_per_formula_unit": 0.0, "dimensions_of_bonding": 3, "is_polar": false, "nearest_neighbours_Å": {"Fe–Fe": 2.67, "Mn–Mn": 2.67}, "neighbours": {"Mn1": "10 Mn at 2.67 Å and 2 Fe at 2.67 Å [cuboctahedron]", "Mn2": "8 Mn at 2.67 Å and 4 Fe at 2.67 Å [cuboctahedron]", "Fe": "2 Fe at 2.67 Å and 10 Mn at 2.67 Å [cuboctahedron]"}, "lowest_mixture_of_other_formulas": [{"formula": "Mn", "share_of_atoms": 0.75}, {"formula": "Fe", "share_of_atoms": 0.25}], "energy_above_that_mixture_meV_per_atom": 93}, "notes_on_the_results": {"notes": ["Another structure of this formula, one built by analogy with a form of FeNi₃, in space group P4/mmm, lies 43 meV per atom below the crystal. That structure has a formation energy of 0.049 eV per atom and 13.1 Å³ per atom, and is listed with 4 atoms in its primitive cell. On its own mesh of k-points, that structure's gap is zero in r²SCAN.", "In its magnetic order, a distortion shifts atoms by up to 0.06 Å, which is averaged out in the structure that is given."]}, "run_times": {"relaxation_and_ground_state": ["The learned potential PET-OMat, first guess at the structure, which DFT may not use (4 atoms): 26 s on 4 vCPUs (AMD EPYC).", "r²SCAN single point, 22 runs (spin-polarised): from 6 s (4 atoms, 224 k-points) to 30 s (8 atoms, 384 k-points, light settings) on 4 vCPUs (AMD EPYC), summing to 5.6 min.", "r²SCAN single point, 5 runs (8 atoms, spin-polarised): from 7 s (432 k-points, light settings) to 15 s (784 k-points) on 16 vCPUs, summing to 50 s.", "r²SCAN relaxation, 6 runs (spin-polarised): from 10 s (4 atoms, 704 k-points, 6 steps) to 21 s (4 atoms, 3,456 k-points, 6 steps) on 16 vCPUs (AMD EPYC), summing to 90 s.", "r²SCAN single point (4 atoms, 784 k-points, spin-polarised, light settings): 24 s on 4 vCPUs (AMD EPYC).", "r²SCAN single point with band energies (8 atoms, 784 k-points, bands at 345 k-points, spin-polarised): 29 s on 16 vCPUs (AMD EPYC).", "Together these used 71 vCPU-minutes."]}}